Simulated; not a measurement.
{"formula": "Sr2CaMoO6", "space_group": "Fm-3m", "property": "infrared spectrum", "method": {"name": "r²SCAN, from the harmonic vibrations at Γ and the Born charges", "program": "dft", "known_error": "In our tests of r²SCAN on 200 measured infrared and Raman lines of 41 crystals, half of the frequencies were within 1.6% and nine in ten within 7%, soft ones worst, but no intensity was compared with a measurement."}, "notes": ["By symmetry, the optical modes are A1g + Eg + 2T2g, seen in Raman spectra alone; 4T1u, seen in infrared spectra alone; and T1g + T2u, seen in neither.", "Only a few kinds of bond are examined in naming a mode's motion, so it may also stretch others.", "The lines are at their harmonic, transverse frequencies, and a negative one is imaginary. Stability away from Γ wasn't calculated. Intensities are areas, averaged over directions and for a mole of the formula as it's written. A relative one has the largest as 100, and is null where symmetry forbids the line. Only the main shares of the kinetic energy are given.", "The remaining notes are on the crystal's structure and ground state.", "A real form can lie above another if it is made at high pressure or temperature. DFT can also misrank two forms, as r²SCAN puts rutile above anatase, and hcp Co above bcc.", "The gap in r²SCAN is typically 20 to 30% too narrow, by our tests."], "caution": "Some of these results are doubtful; see the notes after them.", "structure": {"cell": {"a": 8.247}, "sites": [["Sr", "8c", 0.25, 0.25, 0.25], ["Ca", "4a", 0, 0, 0], ["Mo", "4b", 0.5, 0.5, 0.5], ["O", "24e", 0.2689, 0, 0]], "relaxed_in": "r²SCAN", "starting_structure": "a calculated one from the Materials Project"}, "values": {"infrared_active_lines": 4, "strongest_line_cm-1": null, "as_calculated_for_the_unstable_structure": {"strongest_line_cm-1": 630, "its_intensity_km_per_mol": 6021, "total_intensity_km_per_mol": 11991, "highest_polar_longitudinal_frequency_cm-1": 793, "lines": [{"frequency_cm-1": -184, "symmetry": "T1g", "relative_intensity": null, "raman_active": false, "kinetic_energy": "O 100%", "motion": "turns MoO₆ groups"}, {"frequency_cm-1": -54, "symmetry": "T1u", "relative_intensity": 43, "raman_active": false, "kinetic_energy": "Sr 49%, O 44%"}, {"frequency_cm-1": 57, "symmetry": "T2u", "relative_intensity": null, "raman_active": false, "kinetic_energy": "O 100%", "motion": "bends MoO₆ groups"}, {"frequency_cm-1": 73, "symmetry": "T2g", "relative_intensity": null, "raman_active": true, "kinetic_energy": "Sr 98%"}, {"frequency_cm-1": 238, "symmetry": "T1u", "relative_intensity": 55, "raman_active": false, "kinetic_energy": "O 37%, Mo 28%, Ca 27%", "motion": "bends MoO₆ groups"}, {"frequency_cm-1": 353, "symmetry": "T1u", "relative_intensity": 1, "raman_active": false, "kinetic_energy": "Ca 61%, Mo 37%"}, {"frequency_cm-1": 400, "symmetry": "T2g", "relative_intensity": null, "raman_active": true, "kinetic_energy": "O 98%", "motion": "bends MoO₆ groups"}, {"frequency_cm-1": 602, "symmetry": "Eg", "relative_intensity": null, "raman_active": true, "kinetic_energy": "O 100%", "motion": "stretches Mo–O antisymmetrically"}, {"frequency_cm-1": 630, "symmetry": "T1u", "relative_intensity": 100, "raman_active": false, "kinetic_energy": "O 93%", "motion": "stretches Mo–O antisymmetrically"}, {"frequency_cm-1": 858, "symmetry": "A1g", "relative_intensity": null, "raman_active": true, "kinetic_energy": "O 100%", "motion": "stretches Mo–O symmetrically"}]}}, "ground_state": {"method": "r²SCAN", "program": "dft", "energy_above_hull_meV_per_atom": 68, "magnetic_order": "none"}, "notes_on_the_results": {"notes": ["No line or strength counts as a value, since the structure is unstable.", "The Born charges, as means over directions and each element's atoms, are 2.56 for Sr, 3.23 for Ca, 7.36 for Mo and −2.62 for O. A line's dipole needn't follow from the mean Born charges, since their principal values run from −4.33 to −1.76 for O.", "An imaginary frequency means that in r²SCAN the crystal would distort along that vibration. Moving the atoms along the vibration at 184i cm⁻¹ would lower the space group to I4/m, R-3 or C2/m, or further, depending on how its components are combined.", "The remaining notes are on the crystal's structure and ground state.", "The crystal lies 68 meV per atom above another structure of this formula, a measured one (COD 1536764) in space group P2_1/c."]}, "run_times": {"this_property": ["r²SCAN DFPT Γ-point phonons, permittivity and Born charges with their ground state (10 atoms, 5×5×5 k-mesh, further k-points of its own for the field's response): 15 s on 16 vCPUs (AMD EPYC)."]}}